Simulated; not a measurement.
{"formula": "CaYCuS3", "space_group": "Pnma", "property": "orbital make-up of the electronic states", "method": {"name": "r²SCAN, with Löwdin's projections of the states", "program": "our DFT code", "known_error": "In our tests on 61 crystals, our DFT code and VASP agreed within 0.05 eV on a centre and 1 point on a share nine times in ten, but another choice of orbitals often changes a share by 10 to 60% of itself, and typically moves a centre by 0.1 eV, or by 0.3 for an early metal's d and 0.7 for a metal's p."}, "notes": ["Our DFT code projects the states on free atoms' orbitals, made orthogonal by Löwdin's method, and our own script averages over energy, so counts and shares are approximate.", "A shell's centre is the mean energy of the middle 80% of its filled states, over all its element's atoms, and its marks are the means around their 10% and 90% points. Its count includes its share of the bonds, so a formally empty shell has one too.", "Energies are from the valence-band top, and states are counted down to −12 eV, or −17 for Y 4d and S 3p. A shell may have gaps between its marks, so its centre is a mean and needn't be a level. Weight in a distant band can pull a mark far out, and the centre too.", "The shares of the highest filled and the lowest empty state are means over any states that are degenerate with them. Those within 0.3 eV can differ, since a flatter band nearby can outweigh that state.", "The rest of the states lies in shells that aren't named, such as most elements' outer s, or in no orbital, as between the atoms. Most metals' empty p shells aren't projected on, so their neighbours' counts and shares take in part of that weight.", "The empty d shell of Ca is projected on for the shares, and not for the counts.", "The d shells of Ca and Y are wide enough to take in part of the neighbours' states, so their weight in the filled states can be too high.", "The remaining notes are on the crystal's structure and ground state.", "r²SCAN puts Cu's and Ag's filled d levels too high, so such a compound's gap is typically 0.6 to 1.1 eV too narrow, and can close."], "caution": "The crystal's structure or ground state is in some doubt; see the notes after the results.", "values": {"filled_shells": {"Y 4d": {"electrons_per_atom": 1.9, "centre_eV": null, "lower_mark_eV": null, "upper_mark_eV": -1.5}, "Cu 3d": {"electrons_per_atom": 9.7, "centre_eV": -2.15, "lower_mark_eV": -3.9, "upper_mark_eV": -0.8}, "S 3p": {"electrons_per_atom": 5.0, "centre_eV": -3.19, "lower_mark_eV": -4.8, "upper_mark_eV": -1.2}}, "shares_within_0.3_eV_of_the_valence_band_top_percent": {"S 3p": 47, "Cu 3d": 46, "Ca 3d": 3, "Y 4d": 2, "the rest": 2}, "shares_within_0.3_eV_of_the_conduction_band_bottom_percent": {"Y 4d": 61, "Ca 3d": 20, "S 3p": 9, "Cu 3d": 2, "the rest": 7}, "shares_of_the_highest_filled_state_percent": {"S 3p": 52, "Cu 3d": 43, "Ca 3d": 2, "Y 4d": 1, "the rest": 1}, "shares_of_the_lowest_empty_state_percent": {"Y 4d": 59, "Ca 3d": 22, "S 3p": 8, "Cu 3d": 4, "the rest": 7}}, "structure": {"cell": {"a": 12.805, "b": 3.83, "c": 10.418}, "sites": [["Ca", "4c", 0.2205, 0.25, 0.0436], ["Y", "4c", 0.0107, 0.25, 0.3275], ["Cu", "4c", 0.4961, 0.25, 0.5848], ["S", "4c", 0.1144, 0.25, 0.5605], ["S", "4c", 0.3613, 0.25, 0.7342], ["S", "4c", 0.3941, 0.25, 0.3908]], "relaxed_in": "r²SCAN", "starting_structure": "a calculated one from the Open Quantum Materials Database"}, "ground_state": {"method": "r²SCAN", "program": "our DFT code", "energy_above_hull_meV_per_atom": 20, "magnetic_order": "none"}, "notes_on_the_results": {"notes": ["Part of Y 4d lies far down, among the s bands, which pull its lower mark down to −12.6 eV, and can pull its centre too, which comes out at −4.28 eV, so neither is given as a value.", "The remaining notes are on the crystal's structure and ground state.", "The crystal lies 20 meV per atom above another structure of this formula, one from OQMD in space group Pnma too but with its atoms arranged differently."]}, "run_times": {"this_property": ["Our DFT code, r²SCAN single point with density of states, 2 runs (24 atoms, 63 k-points, 450-point k-mesh for the density of states): 55 to 57 s each on 16 vCPUs (AMD EPYC).", "Of these, the runs added for the analysis of the shells (methods run: r²SCAN) used 15 vCPU-minutes.", "Of these, the runs added for the analysis of the band edges (methods run: r²SCAN) used 15 vCPU-minutes.", "A calculation may also rest on runs that weren't added for it."]}}